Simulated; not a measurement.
{"formula": "CsBaUSe4", "space_group": "Cmcm", "property": "electric field gradients and quadrupole couplings", "method": {"name": "r²SCAN+rVV10", "program": "dft", "known_error": "In our tests on 74 crystals, none a known magnet or with a U, 83 quadrupole couplings lay typically 10% from the measured ones, but small ones can be far off, and in four salts with nearly degenerate d orbitals Fe's Mössbauer splittings were mostly 1.6 to 3 times too large."}, "notes": ["The gradients are for atoms at rest. Vzz is the tensor's principal value of largest size. A coupling is the size of eQVzz/h, for the isotope's tabulated quadrupole moment Q (Stone, IAEA, INDC(NDS)-0833, 2021). A site's number counts its element's sites in the structure's order.", "Spin–orbit coupling is left out, which can move the gradients at and beside U. In our tests it moved some heavy elements' by next to nothing, and Bi's in Bi₂Se₃ by over half.", "The gradients are those of the magnetic state, whose order, uneven filling of the orbitals or slight distortion can give a site a gradient or an asymmetry that the structure's symmetry forbids. Where it makes a site's atoms differ, the largest is given. An NQR line leaves out the hyperfine field of that order, which would split it.", "The remaining notes are on the crystal's structure and ground state.", "A partly filled 5f shell has several states in r²SCAN, and a calculation can end in one that is up to 0.1 eV per atom above the lowest, with another gap and another ranking of the magnetic orders.", "The ground state's moments on uranium are the spins alone, without the orbital moments that spin–orbit coupling brings. The real moments on uranium, and their order, may be quite different, or they may vanish.", "r²SCAN puts the filled 5f levels of uranium too high and the empty ones too low, so the real gap may be much wider than r²SCAN's.", "With spin–orbit coupling a gap in r²SCAN+rVV10 is usually too narrow, so it needn't be nearer the real one than the gap without.", "r²SCAN+rVV10 can choose the wrong magnetic order, or give one to a crystal that really has none."], "values": {"sites": {"Cs": {"Vzz_1e21_V_per_m2": -1.61, "asymmetry": 0.39, "isotope": "133Cs", "quadrupole_coupling_size_MHz": 0.133, "highest_NQR_line_MHz": 0.028}, "Ba": {"Vzz_1e21_V_per_m2": -4.04, "asymmetry": 0.16, "Vzz_axis": "along b (towards a neighbouring Se)", "isotope": "137Ba", "quadrupole_coupling_size_MHz": 23.1, "highest_NQR_line_MHz": 11.6}, "U": {"Vzz_1e21_V_per_m2": null}, "Se1": {"Vzz_1e21_V_per_m2": 5.51, "asymmetry": 0.45}, "Se2": {"Vzz_1e21_V_per_m2": 6.53, "asymmetry": 0.39}, "Se3": {"Vzz_1e21_V_per_m2": 5.96, "asymmetry": 0.64}}}, "structure": {"cell": {"a": 7.647, "b": 16.843, "c": 7.695}, "sites": [["Cs", "4c", 0, 0.102, 0.25], ["Ba", "4c", 0, 0.3862, 0.25], ["U", "4c", 0, 0.7446, 0.25], ["Se", "4c", 0, 0.5825, 0.25], ["Se", "4c", 0, 0.9014, 0.25], ["Se", "8d", 0.25, 0.25, 0]], "relaxed_in": "r²SCAN+rVV10", "starting_structure": "a calculated one from the Alexandria database"}, "ground_state": {"method": "r²SCAN+rVV10", "program": "dft", "energy_above_hull_meV_per_atom": 40, "magnetic_order": "antiferromagnetic"}, "notes_on_the_results": {"notes": ["In 10²¹ V/m², Vzz comes out as −17.5 (asymmetry 0.08) at U. That isn't given as a value, since the f shell may be partly filled, and this calculation can't be relied on for which of its orbitals are filled."]}, "run_times": {"this_property": ["r²SCAN+rVV10 single point with electric field gradients (14 atoms, 90 k-points, spin-polarised): 1.7 min on 16 vCPUs (Intel Xeon)."]}}